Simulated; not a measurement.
{"material": "amorphous SiO₂/largely crystalline HfO₂ with an oxide layer of 50% Rb and 50% Sr, at 10.9×10¹⁴ cations/cm²", "family": "thinner and thicker dipole layers between amorphous silica and largely crystalline hafnia", "design": {"dopant": "Rb", "codopant": "Sr", "share": 50, "cations": 12}, "added_cations_1e14_per_cm2": {"Rb": 5.44, "Sr": 5.44}, "method": "Learned potentials made this structure. NEP89 quenched the two films, and PET-MAD relaxed them, and then, with every mass set to 25 u, melted the middle of the stack at 5000 K, held it at 3200 K for 4.5 ps, cooled it to 1400 K in 9 ps and then to 100 K, and relaxed it. r²SCAN at 500 eV (PAW, Γ point, dipole correction) then relaxed it for up to 12 steps, towards 0.12 eV/Å. Atoms tagged 0 stayed where the potentials put them, and those tagged 2 moved as one body. The undoped stacks' and crystalline oxides' values were calculated beforehand in the DFT code, with the same PAW files. A threshold shift is the vacuum step of a blank, which is the same stack with a layer of HfO₂, less this stack's. The blank's layer has as many cations as this one. What HSE06 adds to the blank is taken from a blank with eight. No cell was tested for whether bonds still join the silica to the hafnia.", "check_against_measurements": "At this dose the method failed its check. With La, Al and Y, mean shifts from the blank were 0.37 V off, where predicting no shift gives 0.29, though the three came out in the measured order. From the stack with no layer, which wasn't the check's zero, they were 0.20 V off. The measured values were interpolated or scaled from other doses, and the other elements and quantities are unchecked at this one. No measured shift was compared for Rb. Measured with Sr alone, in other stacks: the most negative of five caps of unknown dose (Kirsch et al., Applied Physics Letters, 2008), whose shifts were 0.25 to 0.6 V in size (Sivasubramani et al., VLSI Symposium 2007).", "limits": "There is no silicon channel, gate metal or fixed charge, and the layer was put at the interface by hand. The potentials have no explicit long-range electrostatics. PET-MAD's energies favour large dipoles more than r²SCAN's do, so it probably exaggerates differences between layers. The slab's free faces can set its gap. The melt's height is fixed by an assumed volume for each oxide, which the added thickness mostly repeats.", "note": "This is one small glass. Its step scatters from glass to glass by 0.6 to 1.2 V, depending on the layer, so only the mean of many is a prediction. A state's shares are as the DFT code divides it among the atoms, and another division would give other shares.", "zero_of_the_shifts": "The blank only adds HfO₂ to HfO₂, which should shift nothing, yet its vacuum step lies 0.41 ± 0.05 V from that of the stack with no layer, for an unknown cause. So the zero of these shifts is unsure by about that much, and those from the blank were mostly more negative than the measured ones.", "threshold_shift_of_all_cells_V": {"mean": -2.36, "standard_error": 0.113, "cells": 120, "mean_from_the_stack_with_no_layer": -1.944}, "r2SCAN": {"vacuum_step_hafnia_less_silica_eV": 1.812, "slab_gap_eV": 2.539, "highest_filled_state_shares": {"Si": 0.0, "O": 0.96, "Hf": 0.04, "Rb": 0.0, "Sr": 0.0}, "lowest_empty_state_shares": {"Si": 0.23, "O": 0.68, "Hf": 0.0, "Rb": 0.05, "Sr": 0.03}, "threshold_shift_V": -2.858, "largest_force_left_eV_per_angstrom": 0.097, "dopants": {"Rb": {"effective_coordination_number": 6.18, "oxygen_bond_angstrom": 2.88, "share_of_its_oxygens_on_Si": 0.59, "share_of_its_oxygens_on_Hf": 0.41}, "Sr": {"effective_coordination_number": 5.41, "oxygen_bond_angstrom": 2.535, "share_of_its_oxygens_on_Si": 0.24, "share_of_its_oxygens_on_Hf": 0.76}}, "Si_O_Si_bridges": 45, "oxygens_on_one_Si": 6, "O_O_bonds": 0}, "structure_from_the_learned_potentials": {"cell_angstrom": [10.5, 10.5, 31.0], "elements": "Si O O Si Si Si Si O O Si Si O Si O O O O O O Si O O Si O O O O Si O Si O Si O O O O O O Si O O O Si O Si O Si Si O Si O Si Si O O Si O O O O O O O Si O Si O O O O O O O O O Hf Hf Hf O O O Hf O Hf O Hf O Hf Hf Hf O O O Hf O O Hf Hf O O Hf Hf O O O Hf O O Hf O O Hf O O O O O Hf Hf O O Hf O O Hf O O Hf Hf O O O O O O O O O O O Hf O O O O Rb O O Sr Rb Sr Rb Sr O O Rb Sr Sr O O Sr Rb O O Rb", "tags": "000110000011010101110110011001011111011101001111100011011110010010101010121212222212222122112112112121211122111211212122112212222111211211211122111111111111111111111", "positions_angstrom": [[0.76, 0.581, 6.114], [4.452, 4.374, 8.28], [8.65, 3.185, 7.003], [3.085, 3.383, 12.316], [9.2, 4.927, 10.666], [4.683, 7.5, 6.813], [5.706, 1.906, 6.206], [0.191, 9.733, 6.82], [2.17, 0.05, 5.461], [8.631, 1.666, 6.414], [7.753, 7.347, 10.822], [6.953, 6.71, 12.103], [9.533, 9.768, 7.963], [10.472, 3.779, 14.593], [4.379, 6.017, 6.2], [10.164, 4.3, 11.827], [1.183, 1.844, 7.039], [3.284, 10.23, 12.043], [7.056, 6.866, 9.448], [7.62, 1.301, 13.328], [5.341, 3.475, 5.941], [5.826, 10.265, 9.632], [5.299, 3.266, 14.077], [3.704, 10.429, 7.716], [3.813, 7.754, 8.169], [5.604, 9.259, 12.15], [9.218, 6.565, 10.804], [9.352, 4.511, 7.606], [2.787, 3.875, 6.303], [9.54, 3.884, 13.345], [4.206, 8.718, 5.823], [7.134, 5.124, 12.456], [9.981, 9.804, 9.483], [5.839, 4.52, 13.124], [7.134, 0.854, 11.806], [8.177, 0.142, 14.251], [7.197, 1.58, 5.663], [7.79, 8.946, 10.914], [3.242, 4.363, 9.399], [4.789, 3.807, 15.458], [8.646, 0.603, 7.656], [3.686, 3.965, 10.885], [1.56, 3.396, 7.25], [2.054, 3.38, 8.795], [2.951, 7.45, 9.48], [2.492, 4.47, 13.259], [4.045, 8.76, 12.146], [2.77, 0.87, 11.013], [3.808, 7.911, 10.768], [7.62, 7.162, 7.962], [9.89, 1.242, 5.42], [4.726, 0.668, 8.746], [6.544, 10.009, 11.081], [1.613, 0.236, 10.119], [8.622, 8.436, 7.959], [0.746, 9.377, 10.422], [2.612, 5.862, 9.522], [3.9, 1.371, 9.948], [4.25, 2.515, 13.087], [9.582, 4.357, 9.202], [0.354, 4.46, 6.971], [0.388, 9.126, 11.922], [4.675, 0.869, 5.486], [4.265, 4.461, 6.655], [6.49, 2.116, 14.206], [3.661, 10.243, 6.091], [1.504, 8.163, 9.594], [8.454, 5.859, 7.378], [3.679, 7.945, 13.431], [5.608, 1.663, 7.823], [2.114, 2.121, 11.827], [6.298, 7.531, 7.075], [1.911, 6.31, 20.954], [6.564, 1.586, 25.577], [8.044, 3.023, 20.463], [5.126, 1.585, 24.052], [4.538, 8.165, 18.1], [10.381, 5.08, 24.047], [6.238, 10.334, 23.765], [9.008, 5.079, 25.516], [3.712, 6.84, 23.572], [10.376, 1.584, 24.049], [0.066, 8.58, 21.885], [5.123, 8.586, 24.057], [3.71, 10.338, 23.569], [7.711, 10.333, 25.15], [8.97, 3.325, 23.564], [9.984, 3.241, 20.885], [7.714, 6.833, 25.15], [7.714, 3.33, 25.148], [10.215, 4.877, 19.408], [3.017, 9.358, 17.803], [3.752, 8.59, 25.529], [1.634, 5.202, 19.195], [6.574, 2.702, 17.949], [8.964, 6.835, 23.565], [8.041, 7.836, 18.183], [1.091, 10.289, 21.35], [1.312, 8.585, 25.577], [10.098, 5.111, 21.888], [2.461, 6.835, 25.154], [6.486, 1.882, 19.73], [6.247, 3.333, 23.756], [2.704, 1.119, 21.086], [7.856, 0.495, 19.001], [9.701, 0.647, 18.25], [0.997, 3.332, 23.756], [6.569, 5.081, 25.577], [4.326, 10.325, 21.344], [8.992, 1.696, 16.685], [4.492, 5.091, 21.87], [2.463, 3.332, 25.151], [4.704, 3.109, 19.739], [2.73, 8.992, 21.16], [0.99, 6.834, 23.764], [5.105, 8.515, 21.938], [0.988, 10.336, 23.763], [10.338, 6.882, 20.846], [2.459, 10.336, 25.153], [9.004, 8.585, 25.52], [0.881, 0.291, 16.875], [3.69, 7.04, 21.443], [3.754, 1.585, 25.526], [3.719, 3.331, 23.568], [3.693, 3.214, 21.421], [6.239, 6.836, 23.766], [1.317, 5.082, 25.577], [10.375, 8.585, 24.049], [5.13, 5.082, 24.053], [1.251, 7.769, 15.894], [4.268, 6.843, 16.753], [8.578, 7.362, 20.012], [8.96, 10.335, 23.563], [2.502, 4.426, 17.635], [9.42, 9.036, 17.409], [6.564, 8.584, 25.58], [0.798, 7.189, 18.881], [0.03, 1.524, 21.859], [1.311, 1.588, 25.578], [5.164, 1.665, 21.903], [1.064, 8.737, 17.545], [0.618, 10.137, 19.46], [3.758, 5.084, 25.522], [9.004, 1.58, 25.522], [7.685, 4.43, 11.074], [9.706, 1.782, 10.382], [7.75, 6.154, 17.312], [5.125, 0.199, 19.584], [2.533, 5.621, 15.457], [7.2, 5.513, 21.452], [5.04, 4.631, 17.78], [1.424, 6.608, 12.22], [6.868, 0.702, 16.609], [8.357, 5.023, 13.538], [10.426, 2.296, 19.083], [6.067, 7.21, 14.835], [10.399, 1.325, 14.953], [2.418, 1.605, 18.644], [8.836, 2.405, 13.044], [6.363, 8.78, 17.522], [8.767, 3.934, 17.662], [9.54, 8.182, 14.263], [1.955, 3.637, 20.476], [4.48, 6.853, 19.585], [2.961, 9.993, 14.953]]}, "structure_after_r2SCAN": {"cell_angstrom": [10.5, 10.5, 31.0], "elements": "Si O O Si Si Si Si O O Si Si O Si O O O O O O Si O O Si O O O O Si O Si O Si O O O O O O Si O O O Si O Si O Si Si O Si O Si Si O O Si O O O O O O O Si O Si O O O O O O O O O Hf Hf Hf O O O Hf O Hf O Hf O Hf Hf Hf O O O Hf O O Hf Hf O O Hf Hf O O O Hf O O Hf O O Hf O O O O O Hf Hf O O Hf O O Hf O O Hf Hf O O O O O O O O O O O Hf O O O O Rb O O Sr Rb Sr Rb Sr O O Rb Sr Sr O O Sr Rb O O Rb", "tags": "000110000011010101110110011001011111011101001111100011011110010010101010121212222212222122112112112121211122111211212122112212222111211211211122111111111111111111111", "positions_angstrom": [[0.76, 0.581, 6.114], [4.452, 4.374, 8.28], [8.65, 3.185, 7.003], [3.088, 3.37, 12.285], [9.236, 4.968, 10.656], [4.683, 7.5, 6.813], [5.706, 1.906, 6.206], [0.191, 9.733, 6.82], [2.17, 0.05, 5.461], [8.631, 1.666, 6.414], [7.785, 7.37, 10.801], [7.01, 6.737, 12.091], [9.533, 9.768, 7.963], [10.518, 3.755, 14.543], [4.379, 6.017, 6.2], [10.204, 4.354, 11.808], [1.183, 1.844, 7.039], [3.325, 10.226, 12.061], [7.057, 6.871, 9.442], [7.662, 1.321, 13.218], [5.341, 3.475, 5.941], [5.847, 10.25, 9.566], [5.339, 3.278, 13.995], [3.704, 10.429, 7.716], [3.813, 7.754, 8.169], [5.658, 9.288, 12.08], [9.256, 6.606, 10.737], [9.352, 4.511, 7.606], [2.787, 3.875, 6.303], [9.573, 3.886, 13.314], [4.206, 8.718, 5.823], [7.159, 5.136, 12.412], [10.021, 9.835, 9.46], [5.84, 4.514, 12.994], [7.173, 0.903, 11.682], [8.205, 0.127, 14.093], [7.197, 1.58, 5.663], [7.828, 8.967, 10.837], [3.248, 4.358, 9.403], [4.863, 3.884, 15.357], [8.646, 0.603, 7.656], [3.719, 3.927, 10.858], [1.56, 3.396, 7.25], [2.054, 3.38, 8.795], [2.954, 7.441, 9.49], [2.481, 4.476, 13.188], [4.116, 8.765, 12.134], [2.809, 0.842, 11.019], [3.816, 7.945, 10.746], [7.62, 7.162, 7.962], [9.89, 1.242, 5.42], [4.726, 0.668, 8.746], [6.592, 10.034, 11.012], [1.701, 0.178, 10.079], [8.622, 8.436, 7.959], [0.773, 9.364, 10.399], [2.629, 5.854, 9.526], [3.933, 1.368, 9.956], [4.246, 2.511, 13.064], [9.582, 4.357, 9.202], [0.354, 4.46, 6.971], [0.398, 9.164, 11.898], [4.675, 0.869, 5.486], [4.265, 4.461, 6.655], [6.532, 2.137, 14.084], [3.661, 10.243, 6.091], [1.492, 8.127, 9.576], [8.454, 5.859, 7.378], [3.797, 7.926, 13.406], [5.608, 1.663, 7.823], [2.122, 2.103, 11.784], [6.298, 7.531, 7.075], [1.923, 6.105, 20.778], [6.574, 1.361, 25.426], [8.012, 2.818, 20.286], [5.136, 1.36, 23.9], [4.548, 8.065, 18.069], [10.392, 4.855, 23.896], [6.248, 10.108, 23.614], [9.019, 4.854, 25.364], [3.722, 6.615, 23.421], [10.386, 1.359, 23.898], [0.079, 8.368, 21.739], [5.134, 8.361, 23.906], [3.72, 10.113, 23.418], [7.722, 10.108, 24.998], [8.981, 3.099, 23.413], [9.956, 3.026, 20.782], [7.724, 6.607, 24.999], [7.725, 3.104, 24.996], [10.194, 4.671, 19.287], [2.994, 9.208, 17.715], [3.763, 8.365, 25.378], [1.6, 4.965, 19.079], [6.506, 2.477, 17.815], [8.974, 6.609, 23.414], [8.039, 7.688, 18.063], [1.092, 10.071, 21.223], [1.322, 8.36, 25.426], [10.104, 4.892, 21.744], [2.472, 6.609, 25.003], [6.448, 1.638, 19.601], [6.257, 3.108, 23.605], [2.712, 0.91, 20.978], [7.842, 0.29, 18.822], [9.709, 0.475, 18.125], [1.008, 3.107, 23.605], [6.58, 4.855, 25.426], [4.327, 10.089, 21.226], [8.988, 1.558, 16.563], [4.501, 4.857, 21.696], [2.473, 3.107, 25.0], [4.637, 2.831, 19.576], [2.741, 8.772, 21.0], [1.001, 6.609, 23.612], [5.114, 8.286, 21.79], [0.999, 10.11, 23.612], [10.354, 6.67, 20.735], [2.469, 10.11, 25.002], [9.015, 8.359, 25.369], [0.874, 0.135, 16.747], [3.706, 6.809, 21.314], [3.764, 1.36, 25.375], [3.73, 3.106, 23.417], [3.677, 2.975, 21.292], [6.249, 6.61, 23.615], [1.328, 4.857, 25.426], [10.386, 8.36, 23.898], [5.14, 4.857, 23.902], [1.264, 7.647, 15.741], [4.208, 6.737, 16.739], [8.624, 7.17, 19.858], [8.971, 10.11, 23.412], [2.513, 4.182, 17.536], [9.426, 8.851, 17.25], [6.575, 8.358, 25.429], [0.824, 6.964, 18.704], [0.025, 1.3, 21.701], [1.322, 1.363, 25.427], [5.192, 1.443, 21.728], [1.066, 8.545, 17.45], [0.605, 9.931, 19.321], [3.768, 4.858, 25.371], [9.014, 1.354, 25.371], [7.72, 4.472, 11.026], [9.902, 1.822, 10.405], [7.783, 6.024, 17.16], [5.126, -0.093, 19.435], [2.513, 5.475, 15.469], [7.208, 5.361, 21.307], [5.013, 4.489, 17.774], [1.428, 6.732, 12.442], [6.896, 0.518, 16.484], [8.364, 5.0, 13.51], [10.412, 2.11, 18.964], [6.055, 6.886, 14.93], [10.444, 1.26, 14.88], [2.419, 1.433, 18.558], [8.882, 2.421, 12.943], [6.355, 8.607, 17.356], [8.679, 3.738, 17.632], [9.424, 8.119, 14.387], [1.935, 3.418, 20.358], [4.579, 6.666, 19.481], [3.037, 9.861, 15.025]]}, "run_times": ["melt and quench of 2 cells with the learned potential PET-MAD, 64 runs (165 atoms): 2,137 to 5,387 s each on 4 vCPUs (AMD EPYC, Intel Xeon).", "r²SCAN relaxation, 121 runs (165 atoms): 129 to 1,321 s each on 16 vCPUs (AMD EPYC, Intel Xeon).", "HSE06 single point, 4 runs (165 atoms): 450 to 978 s each on 16 vCPUs (AMD EPYC, Intel Xeon)."]}